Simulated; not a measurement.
{"formula": "ZnBe3O4", "space_group": "I-42m", "property": "pair of antisites", "of": {"defect": "Be and Zn on each other's sites", "charge": 0}, "method": {"name": "r²SCAN supercell, relaxed in a fixed cell", "program": "dft", "known_error": "It wasn't checked against measurement; in our tests larger cells changed it by up to 0.52 eV, and may change it by more where the two atoms aren't neighbours or leave their sites."}, "notes": ["Two nearby atoms of unlike elements, from among Be and Zn, were exchanged in a supercell of 128 atoms that repeats every 11.2 Å, and all atoms were relaxed in the fixed cell.", "Only the neutral defect was calculated, though in a crystal with a gap a charged one may cost less.", "An element's sites are numbered in the order in which the structure lists them.", "The remaining notes are on the crystal's structure and ground state.", "The gap in r²SCAN is typically 20 to 30% too narrow, by our tests."], "structure": {"cell": {"a": 4.021, "c": 7.839}, "sites": [["Zn", "2a", 0, 0, 0], ["Be", "2b", 0, 0, 0.5], ["Be", "4d", 0, 0.5, 0.25], ["O", "8i", 0.2209, 0.2209, 0.3631]], "relaxed_in": "r²SCAN", "starting_structure": "a calculated one from the Materials Project"}, "values": {"energy_to_exchange_two_nearby_atoms_eV": -0.17}, "ground_state": {"method": "r²SCAN", "program": "dft", "energy_above_hull_meV_per_atom": 83, "magnetic_order": "none"}, "notes_on_the_results": {"notes": ["The cheapest pair is Be2–Zn (2.81 Å), whose exchange takes −0.17 eV. Since that is below zero, the crystal is lower with some atoms exchanged than in this order.", "The mean distance to the atoms that were nearest to each site goes from 1.68 to 1.93 Å with Zn on Be2's site (4 O) and from 1.92 to 1.69 Å with Be on Zn's site (4 O). The only distance that shortens by 0.4 Å or more, to under 3.6 Å, is O–O, from 3.11 to 2.60 Å.", "The crystal's gap in r²SCAN is 5.16 eV, and the swap leaves no level deep in it, and no free electrons or holes.", "A learned potential (PET-OMat) gave DFT its first guesses, and found no other low minimum by pushing the atoms around this pair, leaving aside any in which it goes back. Also relaxed: Be1–Zn (2.84 Å), 0.82 eV higher."]}, "run_times": {"this_property": ["The learned potential PET-OMat, relaxations of a supercell with an antisite pair (128 atoms, 2 defect positions): 42 s on 16 vCPUs (AMD EPYC).", "r²SCAN relaxation in a fixed cell, 3 runs (128 atoms, 2×2×2 k-mesh): from 20 s (5 steps) to 47 s (4 steps) on 16 vCPUs, summing to 97 s.", "r²SCAN single point, 5 runs (128 atoms): from 38 s (2×2×2 k-mesh, spin-polarised) to 87 s (16 k-points) on 16 vCPUs, summing to 4.9 min.", "r²SCAN single point, 2 runs (8 atoms): 6 s (256 k-points) and 7 s (128 k-points) on 4 vCPUs (Intel Xeon).", "Together these used 1.9 vCPU-hours.", "Its runs, timed or not, include those on the perfect crystal."]}}